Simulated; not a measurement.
{"formula": "K2SrNi(NO2)6", "space_group": "Fm-3", "property": "effective masses", "method": {"name": "r²SCAN+U without spin–orbit coupling or phonons, as the bare bands' conductivity masses, averaged over each edge's carriers at 300 K", "program": "The DFT code and BoltzTraP2 26.3.1"}, "notes": ["The distance to the next band is the least at one k-point, among the states within 0.1 eV of the edge.", "A density-of-states mass is that of one band with both spins which would hold as many carriers.", "The moments are held in their order, which a real crystal may have lost at 300 K. Another order, even of nearly the same energy, can halve or double a heavy mass.", "These masses can depend strongly on the U, and with the same U two codes differed by a quarter in one of our tests. Real carriers in such a crystal may hop as small polarons, which are left out.", "The remaining notes are on the crystal's structure and ground state.", "In our tests on oxides of divalent Mn or Ni, the gap in r²SCAN with a U was mostly too narrow, by up to 1.8 eV.", "r²SCAN+U can choose the wrong magnetic order, or give one to a crystal that really has none."], "caution": "Some of these results are doubtful; see the notes after them.", "structure": {"cell": {"a": 10.48}, "sites": [["K", "8c", 0.25, 0.25, 0.25], ["Sr", "4a", 0, 0, 0], ["Ni", "4b", 0.5, 0.5, 0.5], ["N", "24e", 0.3014, 0, 0], ["O", "48h", 0, 0.1015, 0.2394]], "relaxed_in": "r²SCAN+U (U = 2.4 eV on Ni)", "starting_structure": "a measured one from the Crystallography Open Database"}, "values": {"electron_mass_mₑ": 7.6, "electron_density_of_states_mass_mₑ": 7.8, "effective_density_of_conduction_states_at_300_K_per_cm3": 5.4e+20, "conduction_bottom_at": "X", "distance_to_the_next_conduction_band_of_its_spin_eV": 0.0, "distance_to_the_conduction_bottom_of_the_other_spin_eV": 0.09, "hole_mass_mₑ": 12, "hole_density_of_states_mass_mₑ": 10, "effective_density_of_valence_states_at_300_K_per_cm3": 8.4e+20, "valence_top_at": "Γ", "distance_to_the_next_valence_band_of_its_spin_eV": 0.0, "distance_to_the_valence_top_of_the_other_spin_eV": 0.98}, "ground_state": {"method": "r²SCAN+U", "program": "dft", "energy_above_hull_meV_per_atom": 111, "magnetic_order": "ferromagnetic", "kind_of_order_is_decided_in_this_method": false}, "notes_on_the_results": {"notes": ["Two bands of one spin meet at the valence top, to within 5 meV.", "The gap of these bands, 2.27 eV, is well under HSE06's, 3.79, but HSE06 can overstate the gaps of such compounds, so either may be the nearer.", "The remaining notes are on the crystal's structure and ground state.", "The magnetic order is undecided, since the lowest states are too close to rank with confidence. The spins lie 7.4 Å or more apart and hardly couple, so they would be paramagnetic at all but the lowest temperatures.", "The gap depends on the order: in r²SCAN+U and on the same k-points, another state, with opposed spins and no net moment, has a gap that is 0.06 eV wider."], "on_the_method": {"known_error": "We have no test on magnets or on bands as narrow as its electrons' and holes', whose masses depend strongly on the functional and the U, and whose real carriers often hop as small polarons."}}, "run_times": {"this_property": ["r²SCAN+U single point with band energies, 5 runs (22 atoms, 128 k-points, spin-polarised): from 11 s (bands at 18 k-points) to 42 s (bands at 320 k-points) on 16 vCPUs (AMD EPYC), summing to 2.1 min.", "BoltzTraP2, band interpolation and Boltzmann transport (22 atoms, 14 bands, 180 irreducible k-points): 8 s on 4 vCPUs (AMD EPYC).", "Together these used 34 vCPU-minutes."]}}